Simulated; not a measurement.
{"formula": "Sc2NiPt3Si4", "space_group": "P-4m2", "property": "relaxed structure and formation energy", "method": {"name": "r²SCAN", "program": "dft", "known_error": "On magnetic metals in our tests, it missed measured formation enthalpies by 0.08 eV per atom and volumes by 2% on average. Its competing phases and elements may have used any of our builds. Put on one zero, their energies agreed within 0.13 meV per atom in nine of ten, but about one magnetic run in fifty ended in another state."}, "notes": ["A learned potential took the relaxation's first steps, and DFT finished it. No distortion of lower symmetry was looked for, except any that an order of spins or orbitals brings, so the crystal may be unstable against one.", "The values with spin–orbit coupling rest on a further run, with no atom moved and the spins started along c. All the others leave it out.", "The hull is built from a list of measured and predicted phases of these elements, in the same method. Most of those were relaxed by a learned potential and then loosely by DFT, which in a few left the potential's cell as it was.", "In our tests the cohesive energies of 22 transition metals missed by 0.4 eV per atom on average, and a compound carries its elements' errors in proportion.", "The states at the Fermi level are averaged over about 0.1 eV.", "A label such as Pt1 counts that element's sites, in the structure's order.", "The formation energy is relative to hcp Sc (ferromagnetic in r²SCAN, unlike the real metal; the moments lower that metal by about 40 meV per Sc atom), ferromagnetic fcc Ni, fcc Pt and diamond Si.", "Our list of phases has no other structure of this formula, so none was compared.", "r²SCAN can give a metal moments that are too large, or that the real one lacks, and can choose the wrong order."], "caution": "Some of these results are doubtful; see the notes after them.", "structure": {"cell": {"a": 3.855, "c": 10.507}, "sites": [["Sc", "2g", 0, 0.5, 0.2288], ["Ni", "1a", 0, 0, 0], ["Pt", "1b", 0.5, 0.5, 0], ["Pt", "2g", 0, 0.5, 0.6398], ["Si", "1c", 0.5, 0.5, 0.5], ["Si", "1d", 0, 0, 0.5], ["Si", "2g", 0, 0.5, 0.8641]], "relaxed_in": "r²SCAN", "before_relaxation": {"source": "a calculated one from the Alexandria database", "space_group": "P-4m2", "cell": {"a": 3.899, "c": 10.495}, "sites": [["Sc", "2g", 0, 0.5, 0.2281], ["Ni", "1a", 0, 0, 0], ["Pt", "1b", 0.5, 0.5, 0], ["Pt", "2g", 0, 0.5, 0.6397], ["Si", "1c", 0.5, 0.5, 0.5], ["Si", "1d", 0, 0, 0.5], ["Si", "2g", 0, 0.5, 0.8655]]}}, "values": {"formation_energy_eV_per_atom": -0.978, "energy_above_hull_meV_per_atom": 31, "cohesive_energy_eV_per_atom": 5.82, "band_gap_eV": 0.0, "states_at_fermi_level_per_eV_per_atom": 0.46, "unenhanced_sommerfeld_coefficient_mJ_per_K2_per_mol_of_atoms": 1.08, "density_g_per_cm3": 9.0, "volume_Å3_per_atom": 15.61, "magnetic_order": "antiferromagnetic", "kind_of_order_is_decided_in_this_method": false, "net_moment_μB_per_formula_unit": 0.0, "formation_energy_with_spin_orbit_eV_per_atom": -0.976, "band_gap_with_spin_orbit_eV": 0.0, "states_at_fermi_level_with_spin_orbit_per_eV_per_atom": 0.45, "dimensions_of_bonding": 3, "is_polar": false, "nearest_neighbours_Å": {"Pt–Si": 2.36, "Ni–Si": 2.4, "Sc–Si": 2.9}, "neighbours": {"Sc": "8 Si (4 at 2.90 and 4 at 3.44 Å), 6 Pt (4 at 3.06 and 2 at 3.08 Å) and 2 Ni at 3.08 Å", "Ni": "4 Si at 2.40 Å, 4 Pt at 2.73 Å and 4 Sc at 3.08 Å [distorted cuboctahedron]", "Pt1": "4 Si at 2.40 Å, 4 Ni at 2.73 Å and 4 Sc at 3.08 Å [distorted cuboctahedron]", "Pt2": "5 Si (1 at 2.36 and 4 at 2.42 Å) and 4 Sc at 3.06 Å", "Si1 and Si2": "4 Pt at 2.42 Å, 4 Si at 2.73 Å and 4 Sc at 3.44 Å", "Si3": "3 Pt (1 at 2.36 and 2 at 2.40 Å), 2 Ni at 2.40 Å and 4 Sc at 2.90 Å"}, "shortest_distances_of_other_pairs_Å": {"Sc–Sc": 3.85, "Ni–Ni": 3.85, "Pt–Pt": 3.85}, "lowest_mixture_of_other_formulas": [{"formula": "Sc5Pt9Si7", "space_group": "P-6", "share_of_atoms": 0.525, "formation_energy_eV_per_atom": -1.187, "structure_is_from": "the Materials Project"}, {"formula": "ScPtSi", "space_group": "Pnma", "share_of_atoms": 0.225, "formation_energy_eV_per_atom": -1.272, "structure_is_from": "the Materials Project"}, {"formula": "NiSi2", "space_group": "Fm-3m", "share_of_atoms": 0.15, "formation_energy_eV_per_atom": -0.351, "structure_is_from": "the Materials Project"}, {"formula": "NiSi", "space_group": "Pnma", "share_of_atoms": 0.1, "formation_energy_eV_per_atom": -0.475, "structure_is_from": "the Materials Project"}], "energy_above_that_mixture_meV_per_atom": 31}, "notes_on_the_results": {"notes": ["The magnetic order is undecided, since the lowest states are too close to rank with confidence."]}, "run_times": {"relaxation_and_ground_state": ["The learned potential PET-OMat, first guess at the structure, which DFT may not use (10 atoms): 8 s on 4 vCPUs (AMD EPYC).", "r²SCAN single point, 8 runs: from 12 s (10 atoms, 196 k-points, light settings) to 48 s (20 atoms, 98 k-points, spin-polarised, light settings) on 4 vCPUs (AMD EPYC), summing to 3.5 min.", "r²SCAN single point, 6 runs (spin-polarised): from 17 s (10 atoms, 784 k-points) to 66 s (20 atoms, 392 k-points) on 16 vCPUs (AMD EPYC), summing to 4.1 min.", "r²SCAN relaxation, 5 runs (spin-polarised): from 16 s (10 atoms, 256 k-points, 4 steps) to 1.8 min (20 atoms, 392 k-points, 4 steps) on 16 vCPUs (AMD EPYC), summing to 4.3 min.", "r²SCAN single point, 2 runs (20 atoms, 128 k-points, spin-polarised, light settings): 48 to 52 s each on 16 vCPUs (AMD EPYC).", "r²SCAN single point with band energies (20 atoms, 392 k-points, bands at 91 k-points, spin-polarised): 80 s on 16 vCPUs (AMD EPYC).", "r²SCAN single point with density of states (20 atoms, 64 k-points, 512-point k-mesh for the density of states, spin-polarised): 32 s on 16 vCPUs (AMD EPYC).", "r²SCAN+SOC single point with density of states (20 atoms, 64 k-points, 512-point k-mesh for the density of states): 73 s on 16 vCPUs (AMD EPYC).", "Together these used 3.7 vCPU-hours."]}}